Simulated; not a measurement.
{"subject": "Segregation of W in place of Al to the coincidence interface of Al3Sc(111) with Ti(0001)", "series": ["Guests in place of Al at the coincidence interface of Al3Sc(111) with Ti(0001), in which the guest changes", "W in place of Al at the interfaces of Al3Sc (L12), in which the other material or the faces that meet changes"], "method": "Plane-wave PAW r²SCAN, at a cutoff of 360 eV, with no spin–orbit coupling, zero-point energy or entropy. The periodic cell has 120 sites and one guest for every 0.87 nm² of the interface, 10.0 Å from its images. Its size is fixed, and its second interface, whose atoms are held, is 14.2 Å away across the Al3Sc. The learned potential PET-MAD proposed forms at the interface from 20 starts. r²SCAN relaxed 2 of those forms, mostly the likeliest to be lowest. The perfect crystal, in a cell of 108 sites, was searched likewise. Throughout, the perfect crystal included, the guest replaces one Al atom. It may prefer another sort of site, which isn't compared here. A guest beside a vacancy wasn't tried, and a large one may lie lower there. Nor was it tried on the sites of the Ti or inside that, where it may lie lower. Relaxations ran to 0.015 eV/Å, looser than the program's default, on 4 k-points with a Gaussian smearing of 0.25 eV. Each energy is a single point on 27 k-points, at a smearing of 0.15 eV, with a search for lower electronic states, extrapolated to no smearing. In those the program solves a few k-points and interpolates to the rest, which isn't its default, and the search's trials take a coarser mesh. The other cells' meshes are about as dense. The other methods are such single points on r²SCAN's lowest structures, scaled to their own volume of Al3Sc: PBEsol (330 eV, lengths × 0.9961) and RPBE (330 eV, lengths × 1.0128). Neighbours are an element's atoms up to 1.25 times as far as its nearest. A Bader charge is left out where the program warned that the basins are ill-defined. A segregation energy is a form's energy less that of the guest's lowest form in the perfect crystal, so a negative one means that the interface binds it. Whether the guest would dissolve or precipitate isn't tested.", "known_errors": "In our tests on 6 cases at interfaces, twice the area moved the lowest segregation energy by 0.04 eV on average (8% of the mean size, and at most 0.11 eV), and the change in the work of separation by 0.07 eV on average (8% of the mean size, and at most 0.18 eV). Harder searches on other potentials found a form over 0.05 eV lower, in the bulk or at the interface, in none of 20 random cases, and on the faces in 4 of 20. None of those tests had a compound wire or SiO2. ", "lab_check": "Too few measurements could be compared to pass or fail our segregation energies at interfaces. Against the only one, a loosely measured enthalpy at Al's interface with Al₂O₃, r²SCAN bound the guest too weakly, by 57% of the measured size.", "clean_interface": {"method": "r²SCAN", "surface_cells_of_wire_and_partner": [1, 4], "angle_between_their_shortest_lattice_vectors_deg": 0.0, "wire_strain_percent": 0, "partner_principal_strains_percent": [-1.6, -1.6], "wire_thickness_A": 14.2, "partner_thickness_A": 9.5, "wire_atoms_in_a_full_layer": 12, "wire_atoms_added_at_the_interface": 0, "wires_outer_layers": [{"atoms": 12, "spacing_from_the_partners_first_layer_A": 2.37}], "pairs_across_the_interface": {"Al-Ti": {"shortest_A": 2.79, "within_3.37_A": {"pairs_per_nm2": 31.1, "mean_A": 2.86}}, "Sc-Ti": {"shortest_A": 3.02, "within_3.96_A": {"pairs_per_nm2": 10.4, "mean_A": 3.02}}}, "work_of_separation_J_m2": 3.39, "work_of_parting_one_layer_within_the_wire_J_m2": 2.6, "found_by": "learned potentials' searches over translations and the number of the wire's formula units, with the lowest forms relaxed in r²SCAN. The orientation and termination were chosen, and the interface was kept sharp."}, "in_the_perfect_crystal": [{"form": "in place of Al", "r²SCAN": {"site_without_the_guest": {"neighbours": "4 Sc at a mean 2.89 Å and 8 Al at a mean 2.89 Å", "Voronoi_volume_A3": 17.1}, "guest_to_neighbours_A": {"Al": [2.79, 2.79, 2.79, 2.79, 2.8, 2.8, 2.8, 2.8], "Sc": [2.92, 2.92, 2.92, 2.92]}, "guest_Voronoi_volume_A3": 16.1, "largest_move_of_the_host_A": 0.1, "guest_Bader_charge_e": -2.04, "guest_Hirshfeld_moment_muB": 0.0}, "PBEsol": {"guest_Hirshfeld_moment_muB": 0.0}, "RPBE": {"guest_Hirshfeld_moment_muB": 0.0}}], "at_the_interface": [{"form": "in place of Al, 1.2 Å from the plane", "such_places_per_nm2": 10.37, "r²SCAN": {"site_without_the_guest": {"neighbours": "3 Ti at a mean 2.86 Å, 6 Al at a mean 2.89 Å and 3 Sc at a mean 2.92 Å", "Voronoi_volume_A3": 17.1}, "guest_to_neighbours_A": {"Ti": [2.73, 2.76, 2.76], "Al": [2.8, 2.8, 2.86, 2.86, 2.98, 2.98], "Sc": [2.92, 2.92, 3.06]}, "guest_Voronoi_volume_A3": 16.6, "largest_move_of_the_host_A": 0.12, "guest_Hirshfeld_moment_muB": 0.0, "segregation_energy_eV": -0.09}, "PBEsol": {"guest_Hirshfeld_moment_muB": 0.0}, "RPBE": {"guest_Hirshfeld_moment_muB": 0.0}}, {"form": "in place of Al, 3.6 Å from the plane", "such_places_per_nm2": 10.37, "r²SCAN": {"site_without_the_guest": {"neighbours": "4 Sc at a mean 2.88 Å and 8 Al at a mean 2.90 Å", "Voronoi_volume_A3": 17.1}, "guest_to_neighbours_A": {"Al": [2.78, 2.78, 2.81, 2.82, 2.82, 2.82, 2.83, 2.84], "Sc": [2.83, 2.91, 2.91, 2.91]}, "guest_Voronoi_volume_A3": 16.2, "largest_move_of_the_host_A": 0.12, "guest_Hirshfeld_moment_muB": 0.0, "segregation_energy_eV": -0.02}}], "lowest_form": {"segregation_energy_eV": {"r²SCAN": -0.09, "PBEsol": -0.08, "RPBE": -0.02}, "agreement": "In r²SCAN and PBEsol the interface binds the guest. In RPBE the value is within 0.05 eV of zero. They span 0.07 eV, or 78% of the largest."}, "cohesion": {"method": "The cell is parted between its two materials by 13 Å of vacuum, with a dipole correction, and relaxed. The change in the work of separation is the guest's energy on the faces less that in its lowest form at the interface (Rice and Wang's measure), so a positive one strengthens it and a negative one embrittles it. This is ideal brittle parting, with no plasticity, and it matters only as far as the guest gathers there. r²SCAN relaxed 6 of the potential's forms on the faces. The two materials stay joined at the cell's second interface.", "lab_check": "This sort missed its lab check, of the sign of a guest's effect on adhesion. With the guest in the lowest form that counted on either face, r²SCAN (in some cases r²SCAN+rVV10) had the right sign in 12 of 13 cases where it lowers a measured adhesion, and in 6 of 11 where it raises one (3 of 11 before we found values on oxides' faces unsound, and stopped counting them). With the guest kept on the wire's face those were 9 of 13 and 9 of 11. Most of the measurements are loose, and a bare face can be far more reactive than a real one.", "doubts": ["Some of these results are doubtful; see the notes after them."], "with_the_guest_on_the_face_of_the_wire": {"form": "in place of Al, 2.5 Å beneath the outermost plane of the face of Al3Sc", "r²SCAN": {"site_without_the_guest": {"neighbours": "8 Al at a mean 2.92 Å and 4 Sc at a mean 2.88 Å", "Voronoi_volume_A3": 17.3}, "guest_to_neighbours_A": {"Al": [2.8, 2.81, 2.81, 2.81, 2.83, 2.83, 2.84, 2.84], "Sc": [2.85, 2.91, 2.91, 2.93]}, "guest_Voronoi_volume_A3": 16.3, "largest_move_of_the_host_A": 0.17, "guest_Bader_charge_e": -1.89, "guest_Hirshfeld_moment_muB": 0.0, "change_in_work_function_eV": -0.08, "segregation_energy_eV": 0.06}, "PBEsol": {"guest_Hirshfeld_moment_muB": 0.0}, "RPBE": {"guest_Hirshfeld_moment_muB": 0.0}, "change_in_work_of_separation_eV_per_guest": {"r²SCAN": 0.15, "PBEsol": 0.15, "RPBE": 0.16}, "at_this_coverage": {"r²SCAN": {"J_m2": 0.03, "percent_of_the_clean_work": 0.8}}, "agreement": "The methods agree on the sign. In r²SCAN, PBEsol and RPBE it raises the work of separation of the interface. They span 0.01 eV, or 6% of the largest."}, "with_the_guest_on_the_face_of_the_other_material": {"form": "1.6 Å beyond the outermost plane of the face of Ti, with one Al site left empty on the other face", "r²SCAN": {"site_without_the_guest": {"neighbours": "6 Al at a mean 2.91 Å and 3 Sc at a mean 2.95 Å"}, "guest_to_neighbours_A": {"Ti": [2.37, 2.47, 2.71, 2.92]}, "largest_move_of_the_host_A": 0.33, "guest_Hirshfeld_moment_muB": 1.27, "change_in_work_function_eV": -0.07, "segregation_energy_eV": 2.54}, "PBEsol": {"guest_Hirshfeld_moment_muB": 0.05}, "RPBE": {"guest_Hirshfeld_moment_muB": 0.68}, "change_in_work_of_separation_eV_per_guest": {"r²SCAN": 2.63, "PBEsol": 2.46, "RPBE": 2.25}, "at_this_coverage": {"r²SCAN": {"J_m2": 0.49, "percent_of_the_clean_work": 14.3}}, "agreement": "The methods agree on the sign. In r²SCAN, PBEsol and RPBE it raises the work of this parting, which isn't the easiest. They span 0.38 eV, or 14% of the largest."}, "notes_on_the_results": {"doubts": ["In r²SCAN, PBEsol and RPBE, on the faces, the cell without the guest is magnetic, and the guest can change its moments.", "The clean Al3Sc parts more easily within itself, so this isn't where the joint would break, and its own atoms may also gain by staying on the other face."]}}, "structure": {"about": "The lowest form at the interface, relaxed in r²SCAN, in Å, from the guest outwards. The interface is normal to z.", "cell": [[8.669, 5.005, 0.0], [-8.669, 5.005, 0.0], [-2.89, 1.668, 23.633]], "atoms": "W 0.00 0.00 0.00; Ti 0.00 1.71 2.12; Ti 1.44 -0.84 2.20; Ti -1.44 -0.84 2.20; Al 1.36 -2.44 -0.19; Al -1.36 -2.44 -0.19; Al 1.43 2.47 -0.15; Al -1.43 2.47 -0.15; Sc -2.90 -0.04 -0.28; Sc 2.91 -0.04 -0.28; Al 1.38 -0.87 -2.49; Al -1.38 -0.87 -2.49; Sc 0.00 1.64 -2.58; Ti 0.00 -3.27 2.17; Ti 2.85 1.65 2.19; Ti -2.86 1.65 2.19; Al 2.90 1.67 -2.57; Al -2.90 1.67 -2.58; Al 0.00 -3.36 -2.59; Ti 1.45 0.83 4.48; Ti -1.45 0.83 4.48; Ti 0.00 -1.66 4.57; Ti -1.44 4.19 2.22; Al 4.28 2.50 -0.18; Al -4.28 2.50 -0.18; Ti -4.36 -0.87 2.22; Ti 4.36 -0.87 2.23; Sc 0.00 -5.00 -0.29; Al 1.47 4.12 -2.56; Al 4.34 -0.87 -2.58; Al -4.34 -0.87 -2.58; Sc 2.89 -3.37 -2.59; Al 1.44 0.80 -4.94; Al -1.45 0.80 -4.94; Sc 0.00 -1.70 -4.93; Ti 2.89 -1.71 4.45; Ti -2.90 -1.71 4.45; Ti 0.00 3.35 4.48; Al 5.79 -0.09 -0.18; Al -5.79 -0.09 -0.18; Al 0.00 3.30 -4.95; Al 2.88 -1.70 -4.95; Al -2.88 -1.70 -4.95; Ti -1.47 -4.15 4.42; Ti 4.35 0.84 4.42; Ti -4.35 0.85 4.42; Ti 2.87 3.32 4.53; Ti -2.88 3.32 4.53; Ti 5.76 1.65 2.00; Ti -5.77 1.65 2.00; Sc 5.78 1.64 -2.59; Sc 2.90 3.31 -4.94; Al 4.34 0.81 -4.96; Al -4.34 0.81 -4.96; Al 1.45 -4.20 -4.96; Ti 0.00 1.65 6.82; Ti 1.42 -0.87 6.92; Ti -1.42 -0.87 6.92; Al 0.00 -0.02 -7.31; Ti -7.23 -0.82 2.22; Ti 0.00 -3.33 6.91; Ti 2.89 1.68 6.92; Ti -2.90 1.68 6.92; Al 7.20 -0.88 -2.56; Sc 5.77 -1.70 -4.94; Al 1.44 2.47 -7.31; Al -1.44 2.47 -7.31; Al 1.44 -2.53 -7.31; Al -1.45 -2.53 -7.31; Sc 2.88 -0.03 -7.33; Sc -2.89 -0.03 -7.33; Ti -1.48 4.14 6.92; Ti 1.47 4.14 6.92; Ti 4.35 -0.86 6.91; Ti -4.36 -0.86 6.91; Ti -7.20 0.86 4.42; Al 7.22 0.81 -4.96; Al 4.34 2.47 -7.31; Al 4.33 -2.53 -7.31; Ti 5.78 1.65 6.81; Ti -5.78 1.65 6.81; Ti 1.43 0.82 9.14; Ti -1.44 0.82 9.14; Al 5.78 -0.02 -7.31; Al -5.78 -0.02 -7.31; Ti 0.00 -1.69 9.34; Ti 0.00 3.30 9.14; Ti 2.89 -1.70 9.14; Ti -2.89 -1.70 9.14; Sc 0.00 1.64 -9.68; Al 1.46 -0.85 -9.70; Al -1.47 -0.85 -9.70; Ti 4.34 0.82 9.14; Ti -4.35 0.82 9.14; Al 2.89 1.62 -9.70; Al -2.89 1.62 -9.70; Al 0.00 -3.38 -9.70; Ti 2.89 3.32 9.34; Ti -2.89 3.32 9.34; Sc 2.89 -3.36 -9.68; Al 1.42 4.16 -9.70; Al 4.31 -0.85 -9.70; Al -4.32 -0.85 -9.70; Sc 8.67 -0.03 -7.34; Sc 5.78 1.64 -9.68; Al 0.00 0.03 11.53; Ti 7.21 0.82 9.14; Ti -7.22 0.82 9.14; Al 1.39 2.45 11.53; Al -1.40 2.45 11.53; Al -1.50 -2.55 11.53; Sc 2.89 -0.02 11.64; Sc -2.89 -0.02 11.64; Al 7.24 -0.85 -9.70; Al 4.38 2.45 11.53; Al -4.38 2.45 11.53; Sc 0.00 4.98 11.64; Al 5.78 0.03 11.53; Al -5.78 0.03 11.53; Al -7.18 2.45 11.53"}, "run_times": ["relaxations with the learned potential PET-MAD, which propose the guest's sites, 3 runs (108 to 120 atoms): 88 to 159 s each on 16 vCPUs (AMD EPYC, Intel Xeon).", "r²SCAN relaxation, 16 runs (108 to 120 atoms): 44 to 2,727 s each on 8 vCPUs (AMD EPYC, AMD EPYC 9755, Intel Xeon, Intel Xeon 6975P-C).", "r²SCAN single point, with a search for lower electronic states, in the DFT code, 5 runs (108 to 120 atoms): 219 to 2,890 s each on 8 vCPUs (AMD EPYC, Intel Xeon).", "PBEsol stresses of the perfect crystal, for its lattice, in the DFT code (4 atoms): 5 s on 16 vCPUs (AMD EPYC).", "PBEsol single point, with a search for lower electronic states, in the DFT code, 4 runs (108 to 120 atoms): 105 to 501 s each on 8 vCPUs (AMD EPYC, AMD EPYC 9755, Intel Xeon).", "RPBE stresses of the perfect crystal, for its lattice, in the DFT code (4 atoms): 5 s on 16 vCPUs (AMD EPYC).", "RPBE single point, with a search for lower electronic states, in the DFT code, 4 runs (108 to 120 atoms): 114 to 606 s each on 8 vCPUs (AMD EPYC, Intel Xeon, Intel Xeon 6975P-C).", "r²SCAN single point, with a search for lower electronic states, in the DFT code (120 atoms): 1,505 s on 16 vCPUs (AMD EPYC).", "r²SCAN single point, with a search for lower electronic states, in the DFT code, 3 runs (120 atoms): 63 to 170 s each on one H100.", "PBEsol single point, with a search for lower electronic states, in the DFT code, 3 runs (120 atoms): 44 to 57 s each on one H100.", "PBEsol single point, with a search for lower electronic states, in the DFT code (120 atoms): 39 s on one H200.", "RPBE single point, with a search for lower electronic states, in the DFT code, 3 runs (120 atoms): 45 to 58 s each on one H100.", "RPBE single point, with a search for lower electronic states, in the DFT code (120 atoms): 40 s on one H200."]}